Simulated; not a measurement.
{"formula": "CaYCu2", "space_group": "P4/mmm", "property": "relaxed structure and formation energy", "method": {"name": "r²SCAN", "program": "dft", "known_error": "On alloys and other crystals with few anions or none in our tests, it missed measured formation enthalpies by 0.05 eV per atom and volumes by 1.5% on average. Its competing phases and elements may have used any of our builds. Put on one zero, their energies agreed within 0.13 meV per atom in nine of ten, but about one magnetic run in fifty ended in another state."}, "notes": ["A learned potential took the relaxation's first steps, and DFT finished it. No distortion of lower symmetry was looked for, except any that an order of spins or orbitals brings, so the crystal may be unstable against one.", "The hull is built from a list of measured and predicted phases of these elements, in the same method. Most of those were relaxed by a learned potential and then loosely by DFT, which in a few left the potential's cell as it was.", "In our tests the cohesive energies of 22 transition metals missed by 0.4 eV per atom on average, and a compound carries its elements' errors in proportion.", "The states at the Fermi level are averaged over about 0.1 eV.", "The formation energy is relative to fcc Ca, hcp Y (ferromagnetic in r²SCAN, unlike the real metal; the moments lower that metal by about 40 meV per Y atom) and fcc Cu.", "Our list of phases has no other structure of this formula, so none was compared."], "values": {"formation_energy_eV_per_atom": -0.121, "energy_above_hull_meV_per_atom": 63, "cohesive_energy_eV_per_atom": 3.62, "band_gap_eV": 0.0, "states_at_fermi_level_per_eV_per_atom": 0.72, "unenhanced_sommerfeld_coefficient_mJ_per_K2_per_mol_of_atoms": 1.69, "density_g_per_cm3": 4.92, "volume_Å3_per_atom": 21.61, "magnetic_order": "none", "dimensions_of_bonding": 3, "is_polar": false, "nearest_neighbours_Å": {"Y–Cu": 2.91, "Ca–Cu": 3.18}, "neighbours": {"Ca": "8 Cu at 3.18 Å, 4 Ca at 3.50 Å and 2 Y at 3.53 Å", "Y": "8 Cu at 2.91 Å, 4 Y at 3.50 Å and 2 Ca at 3.53 Å", "Cu": "4 Y at 2.91 Å, 5 Cu (1 at 3.07 and 4 at 3.50 Å) and 4 Ca at 3.18 Å"}, "lowest_mixture_of_other_formulas": [{"formula": "Ca2Cu", "space_group": "Pnma", "share_of_atoms": 0.375, "formation_energy_eV_per_atom": -0.084, "structure_is_from": "the Materials Project"}, {"formula": "YCu2", "space_group": "Imma", "share_of_atoms": 0.375, "formation_energy_eV_per_atom": -0.244, "structure_is_from": "the Materials Project"}, {"formula": "YCu", "space_group": "Pnma", "share_of_atoms": 0.25, "formation_energy_eV_per_atom": -0.242, "structure_is_from": "the Materials Project"}], "energy_above_that_mixture_meV_per_atom": 63}, "structure": {"cell": {"a": 3.5, "c": 7.056}, "sites": [["Ca", "1a", 0, 0, 0], ["Y", "1b", 0, 0, 0.5], ["Cu", "2h", 0.5, 0.5, 0.2827]], "relaxed_in": "r²SCAN", "before_relaxation": {"source": "a guess, made by putting other elements into a known structure and scaling its cell", "space_group": "P4/mmm", "cell": {"a": 3.506, "c": 7.144}, "sites": [["Ca", "1a", 0, 0, 0], ["Y", "1b", 0, 0, 0.5], ["Cu", "2h", 0.5, 0.5, 0.278]]}}, "notes_on_the_results": {"notes": ["No lower state came from starting with parallel spins."]}, "run_times": {"relaxation_and_ground_state": ["The learned potential PET-MAD, first guess at the structure, which DFT may not use (4 atoms): 9 s on 4 vCPUs (AMD EPYC).", "r²SCAN single point, 4 runs (4 atoms): from 9 s (384 k-points, light settings) to 16 s (384 k-points, spin-polarised, light settings) on 4 vCPUs (Intel Xeon), summing to 49 s.", "r²SCAN relaxation (4 atoms, 432 k-points, 5 steps): 15 s on 4 vCPUs (Intel Xeon).", "r²SCAN relaxation (4 atoms, 2,400 k-points, 6 steps): 12 s on 16 vCPUs (AMD EPYC).", "r²SCAN single point with band energies (4 atoms, 512 k-points, bands at 242 k-points): 20 s on 4 vCPUs (Intel Xeon).", "Together these used 9.4 vCPU-minutes."]}}